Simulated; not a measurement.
{"formula": "Tl3Pu2TiS6", "space_group": "C2/m", "property": "magnetic ground state among collinear orders", "method": {"name": "r²SCAN", "program": "dft", "known_error": "On compounds of Ce, Yb and the actinides in our tests, it told rightly whether a magnet has a net moment or is an antiferromagnet in 29 of 41, and gave moments to 30 of 43 that have no magnetic order."}, "notes": ["The moments are spins alone, and a site's is that within a sphere whose radius is about 0.4 of its atom's shortest bond.", "A label such as S1 counts that element's sites, in the structure's order.", "The values with spin–orbit coupling rest on a further run, with no atom moved and the spins started along c. All the others leave it out. A small change in an actinide's spin doesn't show that the coupling matters little.", "A partly filled 5f shell has several states in r²SCAN, and a calculation can end in one that is up to 0.1 eV per atom above the lowest, with another gap and another ranking of the magnetic orders.", "The moments on plutonium are the spins alone, without the orbital moment, which opposes the spin and is usually as large or larger. The real moments on plutonium, and their order, may be quite different, or they may vanish. With five 5f electrons plutonium's real moment is about 1 μB at most, and with six it is zero, so a larger spin here doesn't mean a larger real moment.", "r²SCAN puts the filled 5f levels of plutonium too high and the empty ones too low, so the real gap may be much wider than r²SCAN's."], "caution": "Some of these results are doubtful; see the notes after them.", "structure": {"cell": {"a": 6.966, "b": 11.784, "c": 7.745, "beta": 106.36}, "sites": [["Tl", "2a", 0, 0, 0], ["Tl", "4g", 0, 0.33, 0], ["Pu", "4h", 0, 0.1679, 0.5], ["Ti", "2d", 0, 0.5, 0.5], ["S", "4i", 0.2621, 0, 0.6972], ["S", "8j", 0.2185, 0.3457, 0.6926]], "relaxed_in": "r²SCAN", "starting_structure": "a calculated one from the Alexandria database"}, "values": {"magnetic_order": "ferromagnetic", "kind_of_order_is_decided_in_this_method": false, "net_moment_μB_per_formula_unit": 11.0, "magnetisation_T": 0.42, "site_moments_μB": {"Pu": 4.74, "Ti": 0.79, "S1": -0.05, "S2": -0.05}, "with_spin_orbit": {"sizes_of_spin_moments_μB": {"Pu": 4.54, "Ti": 0.8}, "net_spin_moment_μB_per_formula_unit": 10.68}, "without_it_on_the_same_k_points": {"sizes_of_spin_moments_μB": {"Pu": 4.74, "Ti": 0.79}, "net_spin_moment_μB_per_formula_unit": 11.0}, "list_of_orders": [{"order": "parallel spins", "energy_meV_per_magnetic_atom": 0}, {"order": "spins opposed in none of the Pu–Ti pairs at 3.91 Å, none of the Pu–Pu pairs at 3.96 Å, none at 3.98 Å and all at 7.74 Å", "energy_meV_per_magnetic_atom": 1.0}, {"order": "spins opposed in none of the Pu–Ti pairs at 3.91 Å, none of the Pu–Pu pairs at 3.96 Å, half at 3.98 Å and none at 7.74 Å", "energy_meV_per_magnetic_atom": 5.6}, {"order": "spins opposed in all of the Pu–Ti pairs at 3.91 Å, all of the Pu–Pu pairs at 3.96 Å, half at 3.98 Å and none at 7.74 Å", "energy_meV_per_magnetic_atom": 22}]}, "ground_state": {"method": "r²SCAN", "program": "dft", "energy_above_hull_meV_per_atom": 40}, "notes_on_the_results": {"notes": ["By their coarse meshes of k-points, the list's energies can be several meV off.", "The magnetic order is undecided, since the lowest states are too close to rank with confidence. The values are for one of them.", "This is the lowest state found from 15 collinear starts. The list's distances and energies, per Pu or Ti atom, are from rougher runs with fewer k-points, on the structure relaxed from parallel spins. In the rougher runs, an opposed order at +1.0 meV per Pu or Ti atom has a gap in r²SCAN that is 0.08 eV wider than parallel spins'. The list leaves out further states, from +9.4 up."]}}